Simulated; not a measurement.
{"property": "binding of a point defect to a dislocation", "host": "Si", "host_structure": "diamond-cubic", "dislocation": "Frank partial of vacancy type", "burgers_vector": "1/3⟨111⟩, 3.14 Å long", "line": "⟨110⟩", "fault_plane": "{111}", "form": "5/7 ring, with every atom fourfold (rings as seen along the line), which in r²SCAN lies 0.07 eV/Å above the lowest form found", "defect": "interstitial Ni", "series": ["Interstitials at the Frank partial of vacancy type in Si, by defect", "Interstitial Ni at the dislocations of Si, by dislocation", "Interstitial Ni at the Frank partial of vacancy type in diamond-cubic elements, by host"], "definition": "The defect's energy in the perfect crystal less that at its best place found at the core, each over the same cell without it, so that a positive value means attraction. The defect is defined by the atoms added and removed, and may take any shape. The main value has the Fermi level at the middle of each method's own gap, and on each side the charge that HSE06 makes stable there, among those found. The cores' own bands keep their filling.", "cell": "A periodic cell of 616 atoms, 15.4 Å long along the line, has two straight dislocations of opposite sign, joined by a ribbon of intrinsic stacking fault. Each lies 16 Å from the nearest other, and the cell was strained to cancel its mean stress, except along the line. One dislocation takes the defect.", "method": "Plane-wave PAW DFT in our DFT code, at 0 K, with no vibrations or spin–orbit coupling. Every run has a cutoff of 330 eV (the middle of its fade, and below the program's default for many elements) and Gaussian smearing of 0.01 eV. r²SCAN relaxed the structures, at its own lattice. The values in HSE06 and a dielectric-dependent r²SCAN hybrid (8.5% exact exchange, which is 1/ε∞ in r²SCAN) are single points on those. Each supercell's energy follows our DFT code's search for lower electronic states, magnetic ones included. The reference is a perfect supercell of 576 atoms with the same length along the line. Forces are under 0.02 eV/Å, at the k-point (¼, ¼, ¼). Charged cells have Kumagai and Oba's correction, with r²SCAN's static permittivity (a mean of 11.7), and the two cells are aligned by the potential at the atoms farthest from the cores. A charge counts only where our own test finds its carriers bound to the defect, and not spread through the cell or along a core. A carrier that only a hybrid's own relaxation would trap is missed.", "search": "At the core the learned potential PET-OMat made 96 relaxations, from unlike hollows and other places and from random leaps. At each charge of the main search another learned potential relaxed 76 starts. In 48 more in all, the interstitial had changed places with a near atom. DFT relaxed 7 structures: the lowest of those, and at other charges its own lowest. The perfect crystal was searched likewise, with 4 in DFT.", "known_errors": "This kind of calculation missed its small check against measurements. In Si, r²SCAN binds neutral O 44% and neutral B 90% more strongly than measured, and neutral Au 53% more weakly, though measurements average over sites. A weaker check of sites, mostly against images of nitride alloys, passed with 9 of 10: in eight cases in GaN, AlN and diamond (four from one experiment) r²SCAN puts the solute on the observed side of the core, as its size alone would, and in GaN it picks the dislocation that gathers more Al, but not the one that gathers more Mg. Binding energies in other hosts, and the charge levels, are unchecked. In 15 repeats, a cell with 1.8 times the atoms changed r²SCAN's binding by 0.025 eV (3%) on average, and by up to 0.08 eV (20%) for a charged dopant in GaAs. In 5, a longer line changed it by 0.016 eV (1%) on average. In 29 random cases, two searches from different seeds, one twice as wide and neither with exchanges of atoms, gave main values within 0.05 eV in 25. For a vacancy and an interstitial in SiC they differed by 0.6 and 0.7 eV (19 and 66%). In 6 cases the energy at some charge differed by over 0.1 eV, so the other charges and the levels are less sure. On 67 bindings in 14 semiconductors, r²SCAN in VASP differed by 0.024 eV (2%) on average, and at most by 0.18 eV (43%), for Cu in InP. That leaves out five in which VASP ended in another spin state, and those in which it gave no value. In 58 tests of r²SCAN, PBEsol and RPBE on small cells, these settings gave forces within 0.5% of those at 600 eV with the default cores.", "charge": {"at_the_core": 0, "in_the_perfect_crystal": 0}, "binding_energy_eV": {"r²SCAN": 0.69, "HSE06": 0.66, "dielectric-dependent r²SCAN hybrid": 0.68}, "agreement": "All find attraction. They span 0.03 eV, or 4% of their mean size.", "by_charge": {"+2": {"r²SCAN at the core": "leaves holes in a band", "r²SCAN in the perfect crystal": "leaves holes in a band"}, "0": {"r²SCAN at the core": "5 Si at 2.18–2.66 Å, 0.0 μB", "r²SCAN in the perfect crystal": "6 Si at 2.29–2.36 Å, 0.0 μB", "binding_eV": {"r²SCAN": 0.69, "HSE06": 0.66}}, "−2": {"r²SCAN at the core": "leaves electrons in a band", "r²SCAN in the perfect crystal": "not calculated"}}, "charge_levels": {"about": "Transitions between the charges that count, in eV above the perfect crystal's valence edge, so with no shallow, hydrogen-like ones. HSE06 has only the charges that r²SCAN makes stable in or near its gap, at the core or in the crystal. The core's are given only within the window in which the clean core stays neutral, as judged by the clean array's bands and by opening a bond to trap two carriers.", "r²SCAN": {"crystal's_gap": 0.77, "in_the_perfect_crystal": "none found", "window": [0.15, 0.54], "at_the_core": "none found", "binding_eV_with_the_Fermi_level_at_the_window's_ends": [0.69, 0.69]}, "HSE06": {"crystal's_gap": 1.15, "in_the_perfect_crystal": "none found", "window": [0.17, 0.92], "at_the_core": "none found", "binding_eV_with_the_Fermi_level_at_the_window's_ends": [0.66, 0.66]}}, "by_place": {"about": "r²SCAN's binding at each unlike place that it relaxed, with the charge 0 there and in the perfect crystal.", "columns": ["x from the core's middle (Å)", "y", "the clean site's volume (% over the crystal's)", "nearest atoms", "binding (eV)"], "rows": [[1.2, 1.2, 2.8, "5 Si at 2.18–2.66 Å", 0.69], [1.9, 1.2, 6.6, "8 Si at 2.31–2.84 Å", 0.63], [1.6, -0.9, 2.5, "5 Si at 2.21–2.41 Å", 0.54], [0.0, -2.3, 1.0, "6 Si at 2.21–2.65 Å", 0.53], [0.2, 2.2, -0.2, "8 Si at 2.34–2.87 Å", 0.51]]}, "structures_in_r²SCAN": {"about": "Of the main states. Atoms are given in Å from the guest, with z along the line, and at the core y normal to {111}. The crystal's nearest neighbours are 2.36 Å apart. An interstitial's clean site is the six nearest atoms of the clean cell. A Löwdin charge depends on its basis, and suits only a comparison of the two places.", "clean_core": {"period_ang": 3.85, "in_7.70_ang_of_line": {"rings_of_3_4_5_or_7_atoms": {"5": 4, "7": 6}, "atoms_without_their_four_usual_neighbours": {}}, "shortest_and_longest_bonds_ang": {"Si–Si": [2.26, 2.56]}, "least_and_greatest_bond_angle_deg": [85, 134]}, "at_the_core": {"ang_from_the_core's_middle": 1.7, "side": "away from the extra half-plane (stretched)", "clean_site's_Voronoi_volume_percent_over_the_crystal's": 2.8, "electron's_potential_energy_at_the_clean_site_over_the_far_atoms'_eV": -0.16, "nearest_atoms": "5 Si at 2.18–2.66 Å", "host_atoms_that_moved_over_0.3_bonds": 0, "Lowdin_charge_e": 0.52, "moment_added_to_the_cell_muB": 0.0, "atoms": ["Ni 0.00 0.00 0.00", "Si 1.62 -1.37 0.54", "Si 1.37 1.60 0.81", "Si -2.14 0.04 -0.75", "Si -1.32 -1.25 1.41", "Si 0.51 -2.12 -1.53", "Si 0.43 2.57 -1.15", "Si -1.89 2.32 -0.97", "Si -1.51 -1.30 -2.53", "Si 0.57 -2.26 2.44", "Si 1.45 1.48 -3.10", "Si -2.01 -0.03 3.25", "Si 0.44 2.64 2.76", "Si 1.55 -1.07 -3.38", "Si -1.85 2.27 2.95"]}, "in_the_perfect_crystal": {"nearest_atoms": "6 Si at 2.29–2.36 Å", "host_atoms_that_moved_over_0.3_bonds": 0, "Lowdin_charge_e": 0.51, "moment_added_to_the_cell_muB": 0.0, "relaxation_volume_from_the_cell's_pressure_ang3": 4.3, "atoms": ["Ni 0.00 0.00 0.00", "Si -0.86 2.12 0.00", "Si 0.28 -1.11 1.98", "Si 0.28 -1.11 -1.98", "Si 1.42 -1.88 0.00", "Si 0.30 1.30 1.94", "Si 0.30 1.30 -1.94", "Si -3.03 -1.07 0.00", "Si -1.95 -1.88 1.94", "Si -3.07 1.29 0.00", "Si -1.95 -1.88 -1.94", "Si 2.52 2.07 1.93", "Si 2.52 2.07 -1.93", "Si 3.64 -1.08 0.00", "Si 3.62 1.28 0.00"]}}, "run_times": ["r²SCAN relaxation of the host alone in the dipole's cell, with a search for lower electronic states, in our DFT code (616 atoms): 462 s on 32 vCPUs (AMD EPYC).", "a search of a defect's sites and shapes, with the learned potential PET-OMat, 2 runs (576 to 616 atoms): 174 to 370 s each on 16 vCPUs (AMD EPYC).", "r²SCAN relaxation of the defect in the dipole's cell, with a search for lower electronic states, in our DFT code, 7 runs (617 atoms): 51 to 72 s each on one H100.", "relaxations with a learned potential, and not DFT, 8 runs (577 to 617 atoms): 5 to 16 s each on one shared H100.", "HSE06 single point of the defect in the dipole's cell, with a search for lower electronic states, in our DFT code (617 atoms): 75 s on one H100.", "HSE06 single point of the host alone in the dipole's cell, with a search for lower electronic states, in our DFT code (616 atoms): 51 s on one H200.", "r²SCAN relaxation of carriers that the clean core traps, in the dipole's cell, with a search for lower electronic states, in our DFT code, 2 runs (616 atoms): 401 to 707 s each on 32 vCPUs (AMD EPYC).", "dielectric-dependent r²SCAN hybrid single point of the defect in the dipole's cell, with a search for lower electronic states, in our DFT code (617 atoms): 85 s on one H100.", "dielectric-dependent r²SCAN hybrid single point of the host alone in the dipole's cell, with a search for lower electronic states, in our DFT code (616 atoms): 67 s on one H200.", "r²SCAN relaxation of the host alone in the perfect supercell, with a search for lower electronic states, in our DFT code (576 atoms): 321 s on 32 vCPUs (AMD EPYC).", "r²SCAN relaxation of the defect in the perfect supercell, with a search for lower electronic states, in our DFT code, 4 runs (577 atoms): 494 to 1,187 s each on 32 vCPUs (AMD EPYC).", "HSE06 single point of the defect in the perfect supercell, with a search for lower electronic states, in our DFT code (577 atoms): 60 s on one H200.", "HSE06 single point of the host alone in the perfect supercell, with a search for lower electronic states, in our DFT code (576 atoms): 47 s on one H100.", "dielectric-dependent r²SCAN hybrid single point of the defect in the perfect supercell, with a search for lower electronic states, in our DFT code (577 atoms): 72 s on one H200.", "dielectric-dependent r²SCAN hybrid single point of the host alone in the perfect supercell, with a search for lower electronic states, in our DFT code (576 atoms): 56 s on one H200."]}